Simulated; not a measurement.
{"formula": "MgZrPt2Bi2", "space_group": "I-42d", "property": "lattice thermal conductivity", "of": {"temperature_K": 600}, "method": {"name": "the phonons' Boltzmann equation with three-phonon, four-phonon and isotope scattering but none by electrons, and wave-like tunnelling between branches, on forces from r²SCAN", "program": "The DFT code, phono3py 4.13 and FourPhonon 1.3, with our own scripts for the force constants", "known_error": "In our test of r²SCAN near 300 K on 44 crystals that are bonded in three dimensions, it lay typically 13% above single crystals' measured values and 50% above polycrystals', and one in ten was off by a factor of 2. None of those was a metal or a magnet, or held hydrogen."}, "notes": ["The crystal is taken as perfectly ordered, and any mixing of its elements on one kind of site, as in a solid solution, would usually lower the conductivity, and greatly if their masses differ widely.", "The conductivity is a mean over directions, for the perfect lattice as it is at 0 K, whether or not that survives to this temperature.", "The force constants were fitted to the forces in 118 randomly displaced supercells, without the long-range forces of Born charges, which need a gap.", "In r²SCAN the crystal has no gap, or one of under 0.1 eV. Heat that electrons carry, which is most of a good metal's, is left out, and so is their scattering of phonons. In our test, InAs, InSb and black phosphorus, whose calculated gaps are under 0.1 eV, came within 13% of their measured conductivities. Cu, TiC and θ-TaN came within 15% of the lattice's part in published calculations that have that scattering, but W was 4 times as high. Al was about 2 to 3.5 times as high as published even without it. TiN, HfN, TaC and NbC, which were checked for their high values, were 4 to 9 times as high as published lattice parts.", "The strongest bonds set the cubic forces' share, which says little of a loosely held atom.", "The carriers' medians are weighted by the heat that each mode carries, and that of the free path needn't be the product of the other two. These medians follow whichever modes still carry the heat, so more scattering can raise them.", "Branches are counted from the lowest at each wavevector.", "The phonons' mesh has 810 wavevectors, and a listed mode's share of the heat is that of all its equivalent wavevectors together. The modes nearest Γ also stand for the longer waves that the mesh misses, so their shares, and those of the lowest frequencies, depend on the mesh.", "Tunnelling between branches is in the conductivity, and is left out of the shares of the heat and of the medians.", "The heat capacity and the diffusivity too are the vibrations' alone.", "The supercells' electrons are smeared by 0.2 eV, which weakens any anomaly that comes from the Fermi surface.", "Wavevectors q are in the reciprocal axes of the conventional cell.", "The vibrations are calculated without spin–orbit coupling, which can shift them with such heavy atoms."], "caution": "The crystal's structure or ground state is in some doubt; see the notes after the results.", "values": {"conductivity_W_per_m_K": 2.3, "conductivity_by_axis_W_per_m_K": {"a": 2.3, "b": 2.3, "c": 2.2}, "isotopically_pure_conductivity_W_per_m_K": 2.3, "conductivity_in_100_nm_grains_W_per_m_K": 1.6, "conductivity_by_axis_within_one_100_nm_grain_W_per_m_K": {"a": 1.7, "b": 1.7, "c": 1.5}, "frequency_below_which_heat_is_carried_in_100_nm_grains_cm-1": {"50%": 43, "90%": 80}, "percent_of_heat_by_the_lowest_three_branches_in_100_nm_grains": 76, "lattice_thermal_diffusivity_mm2_per_s": 1.3, "isochoric_heat_capacity_MJ_per_m3_K": 1.8, "heat_carriers": {"median_free_path_nm": 35, "median_speed_km_per_s": 1.8, "median_lifetime_ps": 18, "percent_of_heat_capacity_that_carries_half_the_heat": 0.96}, "frequency_below_which_heat_is_carried_cm-1": {"50%": 38, "90%": 72}, "percent_of_heat_by_frequency_cm-1": {"0 to 20": 15, "20 to 30": 18, "30 to 40": 19, "40 to 50": 24, "50 to 60": 8, "60 to 70": 5, "70 to 80": 4, "80 to 90": 2, "90 to 100": 1, "over 100": 4}, "percent_of_heat_by_branch": {"1": 28, "2": 25, "3": 30, "4": 3, "5": 2, "6": 1, "7 to 36": 11}, "modes_that_carry_the_most_heat": [{"branch": 3, "at": "q = (1/9, 0, 0)", "equivalent_wavevectors": 4, "frequency_cm-1": 21, "speed_km_per_s": 3.7, "lifetime_ps": 48, "percent_of_heat": 4.4}, {"branch": 3, "at": "q = (1/9, 0, 1/5)", "equivalent_wavevectors": 8, "frequency_cm-1": 29, "speed_km_per_s": 3.6, "lifetime_ps": 30, "percent_of_heat": 4.3}, {"branch": 1, "at": "q = (1/9, 0, 1/5)", "equivalent_wavevectors": 8, "frequency_cm-1": 14, "speed_km_per_s": 1.9, "lifetime_ps": 70, "percent_of_heat": 2.6}, {"branch": 3, "at": "q = (1/9, 1/9, 1/5)", "equivalent_wavevectors": 8, "frequency_cm-1": 36, "speed_km_per_s": 3.6, "lifetime_ps": 20, "percent_of_heat": 2.5}, {"branch": 3, "at": "q = (0, 0, 1/5)", "equivalent_wavevectors": 2, "frequency_cm-1": 19, "speed_km_per_s": 3.7, "lifetime_ps": 62, "percent_of_heat": 2.4}, {"branch": 3, "at": "q = (1/9, 1/9, 0)", "equivalent_wavevectors": 4, "frequency_cm-1": 30, "speed_km_per_s": 3.6, "lifetime_ps": 28, "percent_of_heat": 2.0}, {"branch": 3, "at": "q = (2/9, 1/9, 1/5)", "equivalent_wavevectors": 16, "frequency_cm-1": 50, "speed_km_per_s": 3.1, "lifetime_ps": 12, "percent_of_heat": 2.0}, {"branch": 3, "at": "q = (1/9, 0, 2/5)", "equivalent_wavevectors": 8, "frequency_cm-1": 43, "speed_km_per_s": 3.3, "lifetime_ps": 19, "percent_of_heat": 1.8}], "heat_capacity_weighted_anharmonic_linewidth_percent_of_frequency": 2.1, "cubic_forces_at_classical_thermal_displacements_percent_of_harmonic": 23, "four_phonon_percent_of_heat_carrying_phonons_scattering": 13, "tunnelling_percent_of_conductivity": 6}, "structure": {"cell": {"a": 6.49, "c": 13.005}, "sites": [["Mg", "4a", 0, 0, 0], ["Zr", "4b", 0, 0, 0.5], ["Pt", "8d", 0.2659, 0.25, 0.125], ["Bi", "8c", 0, 0, 0.2433]], "relaxed_in": "r²SCAN", "starting_structure": "a calculated one from the Open Quantum Materials Database"}, "ground_state": {"method": "r²SCAN", "program": "dft", "energy_above_hull_meV_per_atom": 0, "magnetic_order": "none"}, "notes_on_the_results": {"notes": ["The conductivity would be 15% higher without four-phonon scattering, and unchanged in the relaxation-time approximation.", "Our own correction for the longest sound waves, which phono3py's mesh samples poorly, gives 10% of the conductivity.", "The grains' walls are taken to scatter every phonon. The conductivity in grains includes 0.14 W/(m K) of tunnelling, which was calculated again with the walls' scattering added to the modes' widths. The values by axis within one grain include tunnelling.", "Tunnelling isn't calculated again for the mean values without four-phonon scattering and with one isotope of each element, but is held at 0.14 W/(m K).", "By the fitted force constants, the lowest optical mode at Γ is 64 cm⁻¹, moving the atoms mostly perpendicular to c, with 57% of its kinetic energy on Bi and 40% on Pt; and the lowest mode of the waves that double the cell, at the zone-boundary point q = (0, 0, 1), is 43 cm⁻¹, moving the atoms mostly perpendicular to c, with 48% of its kinetic energy on Bi and 44% on Pt. A mode can be low because its atoms are heavy, so these shares needn't show which atom is held most loosely.", "A separate calculation of its harmonic spectrum, by frozen waves, found no imaginary mode at its own wavevectors.", "The remaining notes are on the crystal's structure and ground state.", "The ground state's bands, in r²SCAN, touch or overlap only slightly, and that functional can close a real gap."]}, "run_times": {"this_property": ["Drawing of randomly displaced supercells: 2 s on 4 vCPUs (Intel Xeon).", "r²SCAN single point, 122 runs: from 15 s (36 atoms, 16 k-points) to 1.7 min (60 atoms, 60 k-points) on 16 vCPUs (AMD EPYC), summing to 66 min.", "phono3py and FourPhonon, phonon Boltzmann transport with three-phonon scattering and randomly sampled four-phonon processes, after a fit of force constants to given forces (12 atoms, 810 three-phonon q-points): 3.5 min on 16 vCPUs (AMD EPYC).", "Together these used 18 vCPU-hours."]}}